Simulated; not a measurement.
{"formula": "AlB2", "space_group": "P6/mmm", "property": "electron–phonon coupling and superconductivity", "method": {"name": "Harmonic phonons and their coupling to the electrons by linear response in r²SCAN, without spin–orbit coupling, and then the isotropic Eliashberg equations, with an assumed μ* of 0.13, the conventional value (arXiv:cond-mat/9604124), which we take at the phonons' root mean square energy", "program": "dft", "known_error": "In our tests on 39 superconductors it gave 0.3 to 5.5 times the measured transition temperature, and typically 1.3 times, on 20 its λ was typically 1.5 times the value inferred from experiment, and a few metals that hardly superconduct, or don't, got transitions of up to 12 K."}, "notes": ["The mesh of phonons stands for a supercell 12 Å wide. The electrons' smearing of 0.4 eV, with which the phonons were calculated, can hide a weak charge-density wave. For the sums over the Fermi surface, the phonons and their coupling were interpolated onto a much denser mesh.", "Our own script gets the gap at 0 K, which is Δ and not 2Δ, from the isotropic transition by Mitrović's fit, the coherence length from that gap, and the penetration depth from λ and the plasma energy, as means over directions for a crystal without defects."], "structure": {"cell": {"a": 2.993, "c": 3.269}, "sites": [["Al", "1a", 0, 0, 0], ["B", "2d", "1/3", "2/3", 0.5]], "relaxed_in": "r²SCAN", "starting_structure": "a calculated one from the Materials Project"}, "values": {"electron_phonon_coupling_lambda": 0.48, "lambda_by_the_element_that_moves": {"Al": 0.15, "B": 0.33}, "three_lowest_branches_share_of_lambda_percent": 34, "most_strongly_coupled_share_of_the_zone_that_gives_half_of_lambda_percent": 37, "superconducting_temperature_K": 2.7, "superconducting_temperature_at_other_mu_star_K": {"0.10": 5.0, "0.16": 1.3}, "superconducting_temperature_anisotropic_K": 4.2, "superconducting_temperature_by_mcmillans_formula_K": 3.2, "superconducting_temperature_by_allen_and_dynes_formula_K": 3.2, "superconducting_gap_meV": 0.42, "gap_spread_percent": 99, "london_penetration_depth_nm": 26, "coherence_length_nm": 520, "sommerfeld_coefficient_with_phonon_enhancement_mJ_per_K2_per_mol_of_formula_units": 1.2, "states_of_both_spins_at_fermi_level_per_eV_per_atom": 0.12, "plasma_energy_eV": 9.2, "root_mean_square_fermi_speed_1e6_m_per_s": 1.53, "coupling_weighted_logarithmic_mean_phonon_energy_meV": 47, "coupling_weighted_root_mean_square_phonon_energy_meV": 58, "lambda_times_mean_square_phonon_energy_meV2": 1600, "phonon_energy_below_which_half_of_lambda_lies_meV": 53, "highest_phonon_energy_meV": 130}, "ground_state": {"method": "r²SCAN", "program": "dft", "energy_above_hull_meV_per_atom": 18, "magnetic_order": "none"}, "notes_on_the_results": {"notes": ["The anisotropic transition temperature is from equations that let the gap vary over the Fermi surface, and follow the density of states away from the Fermi level. At a quarter of that temperature, the middle 90% of the states at the Fermi level have gaps of 0.28 to 0.82 meV, a spread of 99% of their mean.", "With an eighth of the points on the mesh for the Fermi surface, λ comes out within 1%, and the transition within 0.1 K. The full mesh's density of states is within 3% of the converged one. The phonons' own mesh wasn't refined."]}, "run_times": {"this_property": ["r²SCAN single point (3 atoms, 448 k-points): 4 s on 4 vCPUs (Intel Xeon 6975P-C).", "r²SCAN relaxation, 2 runs (3 atoms): 11 s (1,764 k-points, 5 steps) and 24 s (9,680 k-points, 6 steps) on 4 vCPUs (Intel Xeon).", "r²SCAN DFPT electron–phonon coupling with its ground state, Boltzmann resistivity and Eliashberg equations (3 atoms, 12×12×12 k-mesh, 4×4×4 q-mesh, 32×32×32 fine k- and q-mesh): 5.5 min on 16 vCPUs (AMD EPYC).", "Together these used 90 vCPU-minutes."]}}